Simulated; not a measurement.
{"film": "CuAl2", "face": "θ-CuAl₂(001)", "precursor": "Cu(hfac)(vtms)", "co_reactants": ["AlCl3", "H2"], "abbreviations": {"vtms": "vinyltrimethylsilane, SiC5H12", "Hhfac": "hexafluoroacetylacetone (enol), C5H2O2F6", "hfac": "hexafluoroacetylacetonate, C5HO2F6"}, "about": "A calculated cycle of thermal atomic layer deposition (ALD), in growth on one face of the film itself, so it says nothing of nucleation on another material. Its values are calculated, and use a measurement only where they say so. The precursor and the process may never have been tried, and volatility wasn't calculated. * marks an adsorbed species, (g) a gas and (s) a solid. Formulas show which atoms are joined, and no multiple bonds.", "caveat": "In rev-vdW-DF2's tests of this slab with Cl, CO and an adatom, a finer k-mesh than the energies' moved an energy of adsorption by up to 0.07 eV (5.8%), a wider cell (where the site was the same) by 0.02 eV (1.8%), and more held layers by 0.10 eV (8.0%), where the percentages are of those energies' mean size. The film is taken to be this form of the crystal, though it may grow in another, or be amorphous.", "series": ["Thermal ALD on θ-CuAl₂(001) with AlCl3 and then H2, in which the metal's precursor changes", "Thermal ALD on θ-CuAl₂(001) from Cu(hfac)(vtms), in which the co-reactant changes", "Thermal ALD from Cu(hfac)(vtms) and AlCl3 and then H2, in which the film or its face changes"], "conditions": "Cu(hfac)(vtms) at 10 Pa for 2 s, then AlCl3 at 100 Pa for 10 s, then H2 at 100 Pa for 10 s, each followed by 5 s in vacuum. Single AlCl3 units are in equilibrium with larger molecules, which are taken to land as such units with no barrier.", "method": {"slab": "The slab was cut from the crystal at rev-vdW-DF2's lattice (a = 6.044, c = 4.870 Å), and is 7.1 Å thick, with its lowest 55% of atoms held and Al outermost. In rev-vdW-DF2 it had the lowest surface energy of 29 endings of 9 low-index faces that aren't polar, each in its smallest cell, at chemical potentials midway between those of the film's equilibria with its two neighbouring solids.", "dft": "Plane-wave PAW DFT in our DFT code. Each adsorbed fragment and each step was calculated alone on a slab about 11 to 14 Å wide. Learned potentials proposed poses and paths, and rev-vdW-DF2 gave the structures and the adsorbates' harmonic vibrations. r²SCAN+rVV10, optB88-vdW and RPBE are single points on those. optB88-vdW is close kin to rev-vdW-DF2, so their agreement shows little. RPBE has no dispersion, and can leave a molecule unbound on those structures, which acts as a false barrier to its landing, so its kinetics means little for bulky precursors.", "network": "The steps were listed by rule: the loss of each ligand, the scissions of small fragments, chosen transfers of H and of ligands, and the ways to volatile products. A step outside that list may be faster. A metal complex or silane that any of our cycles doses is taken only in the pose in which it lands, even where a step makes it on the face. Some have a form that is lower by 0.2 to about 2 eV, so such a step can be far too slow. A larger ligand breaks down only by the one or two routes that a rough search with the learned potential PET-MAD found easiest, and takes H in one order. That choice matters: for one Ru precursor, adding other cycles' carbon fragments cut the growth 7 to 600 times, and the precursor's own deposition thousands of times. The co-reactant by itself runs on all this cycle's steps, which depend on the precursor's ligands, so its own deposit, and whether growth counts as self-limited, can differ greatly between cycles on one face.", "rates": "Harmonic transition-state theory, on the adsorbates' own modes less a saddle's lowest, with those under 50 cm⁻¹ raised to that, and ideal gases with their full entropy. There's no tunnelling, and equivalent paths count once. Diffusion and a molecule's landing in its adsorbed state are assumed to have no barrier. An atom joins or leaves a solid, with no barrier, as a bare adatom. On a flat face a lone one usually lies well above the solid, so the last ligand may leave more easily at a real step or island. A metal atom can also do so with one of the face's O, as at a kink, and in a further run with one halogen. Either can give etching, which may or may not be real. Where DFT's layers of a compound film's own elements, or of Al or Zn, gather into islands, atoms also pass straight between those and the solids, which can speed etching as well as growth, though a step's values are a lone adatom's. Other atoms first have to leave theirs.", "simulation": "Our own mean-field rate equations, with 15 sites a nm² and nothing fitted to measurements, ran from the clean face for up to 100 cycles. Residues can go on building up for thousands, so even a growth that isn't marked as still changing may later fall, or stop. By-products never return, one with a metal, Si or B but no C or H leaves no faster than its vapour pressure in that functional allows (where it isn't also a reactant, and the calculated solids and 100 Pa of O2 can make it up; RPBE's is often many powers of ten above the others', and can give false etching), and the face keeps its structure. In a cycle, residues stay on top and block the face, and a solid that their chemical potentials favour is only noted. The precursor was also run by itself, on the steps that all its cycles on this face share, and once more with its metal's carbides, nitrides, oxides and phosphides free to grow and one atomic layer of the film within reach. Any carbon of its own can also become graphite, with no barrier, in a third such run, and in no other. In those three its own O, and its N except on a nitride, are crowded as its other fragments are. No other solid has a surface of its own, so the model can miss the growth of an oxide that ends a real window. The cycles ended sooner only where they repeated exactly, or were very slow to integrate. Any others are marked as still changing if their deposit varied by over 5% plus 0.005 atoms a nm² in the last 30, unless they swing. A swing's mean can depend on the time steps. The metal and each calculated compound of the film's two elements can grow, with no barrier to nucleation or to mixing, though a bare metal atom reaches a compound only through its pure solid, and one atomic layer of the earlier film can react in each cycle, or in the whole of a reactant's run by itself. Many windows rest on that depth. Bare foreign adatoms that are under 1e-20 a site name no solid, unless the face also holds islands of them, or bare carbon chains.", "crowding": "A fragment's binding weakens as in DFT's layers of it, or of one with the same two or more atoms other than H, and steeply beyond the densest, which a small cell can make too sharp for a large ligand. Any other, and NH3, is raised by the layer's spreading pressure times its van der Waals footprint, and if it's volatile by at most its binding. Any attraction in DFT's layers is left out, unless single atoms gather into islands. A gas with a calculated vapour pressure counts as volatile above 1e-4 Pa, a sharp switch that can itself start or stop the growth. Only this cycle's own layers lend their curves, so another cycle on this face may crowd the same fragment differently. A molecule that may lie on top of the layer takes almost no room, so one that evaporates slowly can pile up past a layer. A metal complex's saddle is raised as its reactants are, and any other by the mean of its two sides. There are no hydrogen bonds between unlike species, so NH3 and H2O are hindered too much. In 5678 of our rev-vdW-DF2 calculations of a fragment or a saddle in a layer of another, made after this rule was chosen, the mean rise was 0.52 eV, and 0.80 eV by this rule, whose mean error was 0.50 eV (77% of the rises' mean size). 40% of those layers were of O, CO, Cl or F, and 75% on pure metals. A full layer can jam, since a step's products need their whole size in it, which can give a false lack of growth. Growth can be very sensitive to those sizes: making one residue 7% smaller cut one cycle's a hundredfold, and giving fragments that differ only in H their own sizes, in place of one, moved some onsets by over 200 K, in several functionals alike. The model also assumes that H crowds only H, that bare metal atoms crowd only each other, that a co-reactant's own O, N, halogen, Si, B, Al or Zn species crowd only each other (but for O beside a halide or oxide precursor), and that all the rest crowd each other. In DFT's layers those groups do crowd each other. The assumption stands in for a real layer's defects and for reactions on top of it, so the groups' amounts can add up to more than a real face holds. One further run has a single group. Where a layer was calculated in two cells, and its lone fragment binds more strongly in the wider one than in the narrower, that gain is left out, as is any smaller repulsion."}, "checks_against_measurements": ["This model missed our pass mark against published processes (70% of each outcome right, and temperatures within 50 K, better than guessing their median and 75% in order). So did an earlier version, whose cases guided its changes. It ran at its own doses, on flat faces, and is fitted to no case, but wasn't built blind to any. Growth counted, self-limited or not, at any temperature that the paper tried, unless one foreign solid stayed favoured. The figures are rev-vdW-DF2's. Its new cases are too few for a pass. Of 6 processes that grew the metal, it grew it in 3, but all of those are just old cases with one more dose. In 6 that grew an oxide or a nitride, it grew no metal, but nothing else either. For 7 precursors, its temperatures of decomposition were a mean 219 K from the published ones (42% of the absolute temperature; +162 K with its sign), or 120 K (23%; +40 K) if their carbon can become graphite, against 85 K for guessing their median. Many of the published ones are only upper bounds, and one is disputed. On the old cases, which are no test of the changes, it grew the metal in 19 of the 24 that did (RPBE in 4, and rev-vdW-DF2 in 2 if every adsorbate crowds every other), and wrongly in 3 of the 11 that didn't. It was off by 78 K (16%; +58 K) in 18 lowest reported temperatures of growth, against 47 K for guessing, and by 267 K (50%; +255 K) in 8 of decomposition, or 126 K (24%; +37 K) with graphite, against 86 K. Temperatures outside 50 to 650 °C count as those ends, and without graphite 9 of the 15 precursors didn't decompose below 650 °C. Most of the processes that grew the metal burn the ligands of Ru, Rh or Ir, and none confirms the model's growth from a chloride, or of a silicide or an aluminide.", "Against the tabulated enthalpies of 26 whole reactions of 12 precursors (halides, carbonyls and RuO₄), for each molecule of precursor, the mean absolute error was 1.57 eV (47% of the mean size) in rev-vdW-DF2, 1.59 (47%) in r²SCAN+rVV10, 1.94 (57%) in optB88-vdW and 1.76 (52%) in RPBE. Every one was too far uphill in every method, so the methods' spread doesn't show this error. VASP repeated three of them in all but RPBE, and was a further 0.05 to 0.36 eV uphill (2% to 13% of the error). In rev-vdW-DF2, 93 differences between them of over 0.3 eV (5.1 on average) were 15% off, and 95% had the right sign. So rev-vdW-DF2 missed our pass mark (0.5 eV and 15%). For 3 that burn two precursors' ligands, the mean absolute error was 5.53 eV (8.9% of the mean size) in rev-vdW-DF2, 4.46 (7.1%) in r²SCAN+rVV10, 5.67 (9.1%) in optB88-vdW and 4.88 (7.8%) in RPBE. So rev-vdW-DF2 missed our pass mark (the same).", "Against 15 barriers of small molecules on Ru, Rh, Ir and NiAl, derived from measurements (three are those of functionals that match molecular beams, one of them RPBE), the mean absolute error was 0.41 eV (46% of the mean size) in rev-vdW-DF2, 0.50 (55%) in r²SCAN+rVV10, 0.35 (39%) in optB88-vdW and 0.16 (18%) in RPBE. On average rev-vdW-DF2 put the 7 from the gas 0.56 eV (77%) too low, the 5 splittings on the surface 0.29 eV (31%) too low and the 3 recombinations 0.28 eV (22%) too high. In rev-vdW-DF2, 29 differences between them of over 0.2 eV (0.87 on average) were 58% off, and 86% had the right sign. So rev-vdW-DF2 missed our pass mark (0.2 eV and 25%, with differences under 50% off and 85% right in sign). RPBE met it. Trends between faces are barely tested. No measured case had a halogen, a precursor or a large ligand, or was on Mo or a silicide.", "Against 9 binding energies of H, O and small molecules on Ru, Rh and Ir, derived from measurements, the mean absolute error was 0.33 eV (29% of the mean size) in rev-vdW-DF2, 0.49 (43%) in r²SCAN+rVV10, 0.33 (29%) in optB88-vdW and 0.29 (25%) in RPBE. In rev-vdW-DF2, all of them were too strong. RPBE's error is mostly that of NH₃ and two alkanes, which it binds too weakly or not at all. In rev-vdW-DF2, 7 differences between them of over 0.2 eV (0.61 on average) were 25% off, and 100% had the right sign. So rev-vdW-DF2 missed our pass mark (0.2 eV and 25%, with differences under 50% off and 85% right in sign). Trends between faces are barely tested. No measured case had a halogen, a precursor or a large ligand, or was on Mo or a compound."], "this_network": {"fragments": 101, "steps": {"with a saddle": 131, "with no saddle on their lowest proposed path": 2, "with an estimated top": 4, "dropped, since a fragment of theirs falls apart by itself": 3}, "layers": 18}, "how_steps_are_given": "Each functional's list is the reaction energy and the barrier (electronic, in eV), and log10 of the rate constant per second at 200, 300 and 400 °C. All are for the bare face, and count from reactants that lie apart, so crowding changes them. A rate is the constant times each reactant's coverage, and a landing's is for one site at its dose's pressure. The bonds and the prefactor are rev-vdW-DF2's, and the prefactor goes with the electronic barrier at 300 °C. The lists of fastest steps rank only scissions, chosen transfers and desorption, and not additions or most other reverse steps, which may be faster.", "cycle": {"simulation": "rev-vdW-DF2's at 150 °C", "outcome": "self-limited growth, off the film's composition, with solid C favoured", "its last cycle's balance for each Cu atom, to two figures, without traces but with side reactions, which an endless supply of gas can make huge": "0.017 Cu2Al3(s) + 0.1 CuAl2(s) + Cu(hfac)(vtms)(g) + 1.7 [AlCl3]2(g) + 0.12 H2(g) → 0.014 Cu9Al4(s) + CuAl(s) + Al(hfac)Cl2(g) + 2.9 AlCl3(g) + vtms(g)", "route": "A closed route for one unit of film, which doesn't run at any useful rate. It's pieced together from the commonest steps in any of that simulation's cycles, with a preference for taking up a co-reactant and for ordinary by-products.", "net": {"reaction": "Cu(hfac)(vtms)(g) + 3/2 [AlCl3]2(g) + 7/2 H2(g) → CuAl2(s) + Al(hfac)Cl2(g) + vtms(g) + 7 HCl(g)", "electronic energy, and free energy at 200, 300 and 400 °C with each gas at 1 bar, in eV": {"rev-vdW-DF2": [6.42, 4.12, 3.65, 3.2], "r²SCAN+rVV10": [6.86, 4.57, 4.1, 3.64], "optB88-vdW": [7.06, 4.77, 4.3, 3.84], "RPBE": [5.84, 3.54, 3.07, 2.61]}, "agreement": "The functionals agree on the sign at 300 °C, where they differ by up to 1.23 eV, or 33% of its mean size.", "by_other_methods": {"about": "Enthalpy at 298 K, partly from measurement. The gases and the solid's free atoms are in each method, in Gaussians, with rev-vdW-DF2's vibrations. The atoms condense by their elements' measured enthalpies of sublimation (CRC Handbook, 2000), and a compound forms from its elements in rev-vdW-DF2. It has no spin–orbit coupling, whose lowering of a heavy atom would put deposition further downhill. No rate or simulation uses it. Against the tabulated enthalpies of 12 reductions of gaseous halides and oxides by H₂, the mean absolute error was 0.46 eV (20% of the mean size) in ωB97M-V, 0.55 (23%) in ωB97M(2) and 0.35 (15%) in CCSD(T). So ωB97M-V missed our pass mark (0.5 eV and 15%). On the 26 reactions by which the slabs' methods were checked, the mean absolute error was 0.72 eV (21% of the mean size) in ωB97M-V, 0.85 (25%) in ωB97M(2) and 0.32 (9.4%) in CCSD(T). On the 3 that burn ligands, the mean absolute error was 1.68 eV (2.7% of the mean size) in ωB97M-V, 1.68 (2.7%) in ωB97M(2) and 0.32 (2.1%) in CCSD(T) (on the 1 that gave a value). No scored case had Rh or Ir.", "enthalpy_at_25_°C_eV": {"CCSD(T)": 7.07, "ωB97M-V": 6.73, "ωB97M(2)": 7.01}}}, "doses": [{"dose": "Cu(hfac)(vtms)", "sum": "2/3 CuAl2(s) + Cu(hfac)(vtms)(g) + 1/3 AlCl3* + Al* → 5/3 CuAl(s) + Al(hfac)Cl* + vtms(g)", "steps": [{"step": "Cu(hfac)(vtms)(g) → Cu(hfac)(vtms)*", "rev-vdW-DF2": [-3.35, 0.0, 3.6, 3.6, 3.5], "r²SCAN+rVV10": [-3.55, 0.0, 3.6, 3.6, 3.5], "optB88-vdW": [-3.68, 0.0, 3.6, 3.6, 3.5], "RPBE": [-1.24, 0.0, 3.6, 3.6, 3.5]}, {"step": "Cu(hfac)(vtms)* → Cu(vtms)* + hfac*, with no saddle by assumption", "note": "Many starts of Cu(hfac)(vtms)* fell apart as they relaxed on the learned potential PET-MAD, so the simulation lets it split and rejoin with no saddle, beside any path that has one. DFT didn't test that.", "reaction_energy_eV": {"rev-vdW-DF2": -1.07, "r²SCAN+rVV10": -1.0, "optB88-vdW": -1.06, "RPBE": -1.0}}, {"step": "Cu(vtms)* → Cu* + vtms*", "rev-vdW-DF2": [-0.2, 0.31, 8.6, 9.1, 9.5], "r²SCAN+rVV10": [-0.37, 0.39, 7.8, 8.5, 8.9], "optB88-vdW": [-0.3, 0.18, 10.0, 10.3, 10.5], "RPBE": [-0.02, 0.56, 6.0, 6.9, 7.6], "bonds_at_the_saddle": "Cu–C 2.76 Å", "log10_prefactor": 11.9}, {"step": "vtms* → vtms(g)", "rev-vdW-DF2": [1.48, 1.48, 2.8, 5.5, 7.3], "r²SCAN+rVV10": [1.71, 1.71, 0.4, 3.5, 5.6], "optB88-vdW": [1.58, 1.58, 1.7, 4.6, 6.5], "RPBE": [0.54, 0.54, 12.9, 13.1, 13.1], "log10_prefactor": 18.5}, {"step": "AlCl3* → AlCl2* + Cl*", "times": "1/3", "rev-vdW-DF2": [0.07, 0.28, 10.0, 10.5, 10.9], "r²SCAN+rVV10": [0.07, 0.33, 9.4, 10.0, 10.5], "optB88-vdW": [0.01, 0.28, 10.0, 10.5, 10.8], "RPBE": [0.0, 0.26, 10.2, 10.7, 11.0], "bonds_at_the_saddle": "Al–Cl 3.22 Å", "log10_prefactor": 13.0}, {"step": "AlCl2* → AlCl* + Cl*", "times": "1/3", "rev-vdW-DF2": [0.21, 0.42, 8.5, 9.3, 9.9], "r²SCAN+rVV10": [0.35, 0.57, 6.9, 8.0, 8.7], "optB88-vdW": [0.29, 0.45, 8.3, 9.1, 9.7], "RPBE": [0.28, 0.35, 9.3, 9.9, 10.4], "bonds_at_the_saddle": "Al–Cl 3.20 Å", "log10_prefactor": 13.0}, {"step": "AlCl* → Al* + Cl*", "times": "1/3", "rev-vdW-DF2": [-0.26, 0.14, 10.9, 11.1, 11.3], "r²SCAN+rVV10": [-0.25, 0.22, 10.0, 10.4, 10.7], "optB88-vdW": [-0.29, 0.11, 11.2, 11.4, 11.6], "RPBE": [-0.35, 0.1, 11.4, 11.5, 11.7], "bonds_at_the_saddle": "Al–Cl 3.68 Å", "log10_prefactor": 12.4}, {"step": "Cu* → Cu(s)", "reaction_energy_eV": {"rev-vdW-DF2": -0.4, "r²SCAN+rVV10": -0.4, "optB88-vdW": -0.36, "RPBE": -0.32}}, {"step": "Al* + hfac* → Al(hfac)*", "rev-vdW-DF2": [0.67, 0.75, 4.9, 6.4, 7.5], "r²SCAN+rVV10": [0.45, 0.75, 4.9, 6.4, 7.5], "optB88-vdW": [0.78, 0.83, 4.1, 5.7, 6.9], "RPBE": [0.7, 0.77, 4.8, 6.3, 7.3], "bonds_at_the_saddle": "Al–O 2.70 Å", "log10_prefactor": 13.0}, {"step": "Al(hfac)* + Cl* → Al(hfac)Cl*", "rev-vdW-DF2": [-0.71, 0.1, 11.3, 11.5, 11.6], "r²SCAN+rVV10": [-0.77, 0.33, 8.9, 9.5, 9.9], "optB88-vdW": [-0.75, 0.02, 12.1, 12.1, 12.2], "RPBE": [-0.81, 0.0, 13.0, 13.1, 13.1], "bonds_at_the_saddle": "Al–Cl 3.49 Å", "log10_prefactor": 12.4}, {"step": "Cu(s) + Al* → CuAl(s)", "reaction_energy_eV": {"rev-vdW-DF2": -0.51, "r²SCAN+rVV10": -0.64, "optB88-vdW": -0.46, "RPBE": -0.46}}, {"step": "CuAl2(s) → CuAl(s) + Al*", "times": "2/3", "reaction_energy_eV": {"rev-vdW-DF2": 0.12, "r²SCAN+rVV10": 0.16, "optB88-vdW": 0.06, "RPBE": 0.08}}]}, {"dose": "AlCl3", "sum": "1/3 CuAl(s) + Al(hfac)Cl* + 3/2 [AlCl3]2(g) → 1/3 CuAl2(s) + Al(hfac)Cl2(g) + 8/3 AlCl3*", "steps": [{"step": "[AlCl3]2(g) → 2 AlCl3*", "times": "3/2", "rev-vdW-DF2": [-2.4, 0.0, 4.6, 3.9, 2.5], "r²SCAN+rVV10": [-2.17, 0.0, 4.7, 4.5, 3.7], "optB88-vdW": [-2.55, 0.0, 4.7, 4.1, 2.8], "RPBE": [-1.34, 0.0, 2.6, 1.1, 0.0]}, {"step": "AlCl3* → AlCl2* + Cl*", "times": "1/3", "values": "as above"}, {"step": "AlCl2* → AlCl* + Cl*", "times": "1/3", "values": "as above"}, {"step": "AlCl* → Al* + Cl*", "times": "1/3", "values": "as above"}, {"step": "Al(hfac)Cl* + Cl* → Al(hfac)Cl2*", "rev-vdW-DF2": [0.17, 0.53, 6.4, 7.4, 8.1], "r²SCAN+rVV10": [0.15, 0.35, 8.3, 9.0, 9.4], "optB88-vdW": [0.17, 0.59, 5.8, 6.9, 7.6], "RPBE": [0.35, 0.76, 4.0, 5.4, 6.4], "bonds_at_the_saddle": "Al–Cl 3.98 Å", "log10_prefactor": 12.1}, {"step": "Al(hfac)Cl2* → Al(hfac)Cl2(g)", "rev-vdW-DF2": [2.61, 2.61, -8.6, -3.8, -0.4], "r²SCAN+rVV10": [2.72, 2.72, -9.7, -4.7, -1.2], "optB88-vdW": [2.87, 2.87, -11.2, -6.0, -2.3], "RPBE": [0.77, 0.77, 11.0, 12.4, 13.1], "log10_prefactor": 19.2}, {"step": "CuAl(s) + Al* → CuAl2(s)", "times": "1/3", "reaction_energy_eV": {"rev-vdW-DF2": -0.12, "r²SCAN+rVV10": -0.16, "optB88-vdW": -0.06, "RPBE": -0.08}}]}, {"dose": "H2", "sum": "4/3 CuAl(s) + 7/3 AlCl3* + 7/2 H2(g) → 4/3 CuAl2(s) + Al* + 7 HCl(g)", "steps": [{"step": "AlCl3* → AlCl2* + Cl*", "times": "7/3", "values": "as above"}, {"step": "AlCl2* → AlCl* + Cl*", "times": "7/3", "values": "as above"}, {"step": "H2(g) → H2*", "times": "7/2", "rev-vdW-DF2": [-0.05, 0.0, 5.8, 5.7, 5.7], "r²SCAN+rVV10": [-0.05, 0.0, 5.8, 5.7, 5.7], "optB88-vdW": [-0.06, 0.0, 5.8, 5.7, 5.7], "RPBE": [0.01, 0.01, 5.8, 5.7, 5.7]}, {"step": "AlCl* → Al* + Cl*", "times": "7/3", "values": "as above"}, {"step": "CuAl(s) + Al* → CuAl2(s)", "times": "4/3", "values": "as above"}, {"step": "H2* → 2 H*", "times": "7/2", "rev-vdW-DF2": [-0.13, 0.63, 3.9, 4.9, 5.5], "r²SCAN+rVV10": [-0.1, 0.56, 4.7, 5.5, 6.0], "optB88-vdW": [-0.22, 0.68, 3.5, 4.5, 5.2], "RPBE": [-0.07, 0.73, 2.8, 4.0, 4.7], "bonds_at_the_saddle": "H–H 1.10 Å", "log10_prefactor": 10.4}, {"step": "Cl* + H* → HCl*", "times": "7", "rev-vdW-DF2": [1.48, 1.54, -3.3, -0.4, 1.6], "r²SCAN+rVV10": [1.49, 1.53, -3.1, -0.3, 1.6], "optB88-vdW": [1.62, 1.69, -4.8, -1.7, 0.5], "RPBE": [1.35, 1.51, -2.9, -0.1, 1.8], "bonds_at_the_saddle": "Cl–H 1.43 Å", "log10_prefactor": 13.1}, {"step": "HCl* → HCl(g)", "times": "7", "rev-vdW-DF2": [0.23, 0.23, 11.9, 12.2, 12.4], "r²SCAN+rVV10": [0.23, 0.23, 12.0, 12.3, 12.5], "optB88-vdW": [0.26, 0.26, 11.7, 12.0, 12.3], "RPBE": [0.06, 0.06, 13.0, 13.1, 13.1], "log10_prefactor": 14.3}]}]}, "competing_reactions": {"fastest_steps_of_each_reactant_and_ligand": {"Cu(hfac)(vtms)*": [{"step": "Cu(hfac)(vtms)* → Cu(vtms)* + hfac*, with no saddle by assumption", "values": "as above"}, {"step": "Cu(hfac)(vtms)* → Cu(vtms)* + hfac*", "rev-vdW-DF2": [-1.07, 0.12, 11.5, 11.7, 11.9], "r²SCAN+rVV10": [-1.0, 0.23, 10.3, 10.7, 11.1], "optB88-vdW": [-1.06, 0.09, 11.9, 12.0, 12.2], "RPBE": [-1.0, 0.09, 11.9, 12.0, 12.1], "bonds_at_the_saddle": "Cu–O 2.53 Å", "log10_prefactor": 12.8}, {"step": "Cu(hfac)(vtms)* + H* → Cu(vtms)* + Hhfac*", "note": "Its top isn't a converged saddle, but is held where a learned potential's was.", "rev-vdW-DF2": [-0.47, 0.81, 4.8, 6.2, 7.2], "r²SCAN+rVV10": [-0.58, 0.81, 4.8, 6.2, 7.2], "optB88-vdW": [-0.3, 0.98, 3.0, 4.8, 6.0], "RPBE": [-0.43, 0.98, 3.0, 4.8, 6.0], "log10_prefactor": 13.3}, {"step": "Cu(hfac)(vtms)* → Cu(hfac)(vtms)(g)", "rev-vdW-DF2": [3.35, 3.35, -16.0, -9.8, -5.5], "r²SCAN+rVV10": [3.55, 3.55, -18.1, -11.6, -7.0], "optB88-vdW": [3.68, 3.68, -19.5, -12.7, -8.0], "RPBE": [1.24, 1.24, 6.6, 8.8, 10.3], "log10_prefactor": 19.7}], "AlCl3*": [{"step": "AlCl3* → AlCl2* + Cl*", "values": "as above"}, {"step": "AlCl3* → AlCl3(g)", "rev-vdW-DF2": [1.83, 1.83, -2.4, 0.8, 3.0], "r²SCAN+rVV10": [1.8, 1.8, -2.2, 1.0, 3.2], "optB88-vdW": [1.92, 1.92, -3.5, -0.1, 2.3], "RPBE": [1.13, 1.13, 5.0, 6.9, 8.2], "log10_prefactor": 16.9}], "H2*": [{"step": "H2* → H2(g)", "rev-vdW-DF2": [0.05, 0.05, 11.3, 11.2, 11.2], "r²SCAN+rVV10": [0.05, 0.05, 11.3, 11.3, 11.2], "optB88-vdW": [0.06, 0.06, 11.2, 11.1, 11.1], "RPBE": [-0.01, 0.0, 12.0, 11.8, 11.6], "log10_prefactor": 11.7}, {"step": "H2* → 2 H*", "values": "as above"}], "vtms*": [{"step": "vtms* → vtms(g)", "values": "as above"}, {"step": "vtms* → Si(CH3)3* + CH2CH*", "rev-vdW-DF2": [-0.05, 1.16, 0.1, 2.2, 3.7], "r²SCAN+rVV10": [0.11, 1.3, -1.4, 1.0, 2.7], "optB88-vdW": [-0.07, 1.2, -0.3, 1.9, 3.4], "RPBE": [-0.09, 1.34, -1.7, 0.7, 2.4], "bonds_at_the_saddle": "C–Si 2.60 Å", "log10_prefactor": 12.5}, {"step": "vtms* → Si(CH3)2(CHCH2)* + CH3*", "rev-vdW-DF2": [0.14, 1.68, -4.9, -1.9, 0.3], "r²SCAN+rVV10": [0.3, 1.94, -7.7, -4.2, -1.7], "optB88-vdW": [0.1, 1.69, -5.1, -2.0, 0.2], "RPBE": [0.2, 1.74, -5.6, -2.4, -0.2], "bonds_at_the_saddle": "Si–C 2.76 Å", "log10_prefactor": 12.9}], "hfac*": [{"step": "hfac* → CF3CCHC(CF3)O* + O*", "rev-vdW-DF2": [-1.23, 0.22, 10.9, 11.3, 11.6], "r²SCAN+rVV10": [-1.44, 0.23, 10.7, 11.1, 11.5], "optB88-vdW": [-1.3, 0.18, 11.3, 11.6, 11.9], "RPBE": [-1.35, 0.21, 11.0, 11.4, 11.6], "bonds_at_the_saddle": "C–O 1.89 Å", "log10_prefactor": 13.2}, {"step": "hfac* → CF2C(O)CHC(CF3)O* + F*", "rev-vdW-DF2": [-1.74, 0.4, 9.0, 9.8, 10.4], "r²SCAN+rVV10": [-1.78, 0.28, 10.4, 10.9, 11.3], "optB88-vdW": [-1.8, 0.46, 8.4, 9.3, 10.0], "RPBE": [-1.77, 0.38, 9.3, 10.0, 10.6], "bonds_at_the_saddle": "C–F 1.66 Å", "log10_prefactor": 13.3}, {"step": "hfac* → CF3C(O)CC(CF3)O* + H*", "rev-vdW-DF2": [0.95, 2.13, -8.1, -4.3, -1.7], "r²SCAN+rVV10": [0.96, 2.1, -7.8, -4.1, -1.5], "optB88-vdW": [0.93, 2.2, -8.9, -5.0, -2.3], "RPBE": [0.8, 2.04, -7.2, -3.6, -1.1], "bonds_at_the_saddle": "C–H 1.75 Å", "log10_prefactor": 14.4}]}, "the_precursor_alone": {"about": "One dose and purge of the precursor on the clean face at 400 °C, in rev-vdW-DF2's simulation.", "gases_given_off_less_taken_up_per_nm2": {"Cu(hfac)(vtms)(g)": -1.3, "vtms(g)": 1.3, "H2(g)": 0.068, "C2H2(g)": 0.0089}, "left_on_each_nm2": {"F*": 7.2, "Al*": 3.2, "O*": 2.4, "CCCHCC*": 1.0, "CCCCC*": 0.16, "Al(hfac)*": 0.077}, "one_of_its_routes": "CuAl2(s) + Cu(hfac)(vtms)(g) → 2 CuAl(s) + vtms(g) + CCCHCC* + 6 F* + 2 O*", "steps": [{"step": "Cu(hfac)(vtms)(g) → Cu(hfac)(vtms)*", "values": "as above"}, {"step": "Cu(hfac)(vtms)* → Cu(vtms)* + hfac*, with no saddle by assumption", "values": "as above"}, {"step": "hfac* → CF3CCHC(CF3)O* + O*", "values": "as above"}, {"step": "CF3CCHC(CF3)O* → CF3CCHC(CF2)O* + F*", "rev-vdW-DF2": [-1.98, 0.35, 9.9, 10.5, 10.9], "r²SCAN+rVV10": [-1.88, 0.46, 8.7, 9.5, 10.1], "optB88-vdW": [-2.04, 0.4, 9.4, 10.1, 10.6], "RPBE": [-1.84, 0.37, 9.7, 10.3, 10.8], "bonds_at_the_saddle": "C–F 1.59 Å", "log10_prefactor": 13.6}, {"step": "CF3CCHC(CF2)O* → CF2CCHC(CF2)O* + F*", "rev-vdW-DF2": [-1.28, 0.3, 9.0, 9.6, 10.0], "r²SCAN+rVV10": [-1.03, 0.32, 8.8, 9.4, 9.9], "optB88-vdW": [-1.44, 0.28, 9.3, 9.8, 10.2], "RPBE": [-1.37, 0.33, 8.8, 9.4, 9.8], "bonds_at_the_saddle": "C–F 1.58 Å", "log10_prefactor": 12.3}, {"step": "CF2CCHC(CF2)O* → CFCCHC(CF2)O* + F*", "rev-vdW-DF2": [-1.93, 0.13, 11.1, 11.4, 11.5], "r²SCAN+rVV10": [-2.09, 0.16, 10.9, 11.1, 11.3], "optB88-vdW": [-2.04, 0.12, 11.2, 11.4, 11.6], "RPBE": [-1.94, 0.17, 10.7, 11.0, 11.3], "bonds_at_the_saddle": "C–F 1.56 Å", "log10_prefactor": 12.5}, {"step": "Cu(vtms)* → Cu* + vtms*", "values": "as above"}, {"step": "CFCCHC(CF2)O* → CF2CCHCCF* + O*", "rev-vdW-DF2": [-1.12, 1.16, 2.0, 4.1, 5.6], "r²SCAN+rVV10": [-1.19, 1.08, 2.9, 4.8, 6.2], "optB88-vdW": [-1.22, 1.09, 2.9, 4.8, 6.2], "RPBE": [-1.14, 1.11, 2.6, 4.6, 6.0], "bonds_at_the_saddle": "O–C 1.96 Å", "log10_prefactor": 14.4}, {"step": "vtms* → vtms(g)", "values": "as above"}, {"step": "CF2CCHCCF* → CCCHCCF2* + F*", "rev-vdW-DF2": [-1.98, 0.06, 11.7, 11.8, 11.9], "r²SCAN+rVV10": [-2.16, 0.0, 12.8, 12.7, 12.6], "optB88-vdW": [-2.02, 0.09, 11.4, 11.6, 11.7], "RPBE": [-1.79, 0.21, 10.1, 10.5, 10.7], "bonds_at_the_saddle": "F–C 1.41 Å", "log10_prefactor": 12.4}, {"step": "CCCHCCF2* → CCCHCCF* + F*", "rev-vdW-DF2": [-1.9, 0.27, 10.0, 10.5, 10.8], "r²SCAN+rVV10": [-1.97, 0.33, 9.4, 10.0, 10.4], "optB88-vdW": [-2.08, 0.25, 10.3, 10.7, 11.0], "RPBE": [-2.2, 0.32, 9.6, 10.1, 10.5], "bonds_at_the_saddle": "C–F 1.62 Å", "log10_prefactor": 12.9}, {"step": "CCCHCCF* → CCCHCC* + F*", "rev-vdW-DF2": [-1.38, 0.4, 9.0, 9.6, 10.1], "r²SCAN+rVV10": [-1.46, 0.5, 8.0, 8.8, 9.4], "optB88-vdW": [-1.45, 0.41, 8.8, 9.6, 10.1], "RPBE": [-1.42, 0.46, 8.3, 9.1, 9.7], "bonds_at_the_saddle": "C–F 1.57 Å", "log10_prefactor": 13.2}, {"step": "Cu* → Cu(s)", "values": "as above"}, {"step": "CuAl2(s) → CuAl(s) + Al*", "values": "as above"}, {"step": "Cu(s) + Al* → CuAl(s)", "values": "as above"}]}, "by_thermodynamics": {"about": "Each reactant's most favourable overall reaction by itself or with the film, whatever its rate, among the calculated solids and this network's gases, by rev-vdW-DF2's free energy at 300 °C.", "Cu(hfac)(vtms)": {"reaction": "49/3 CuAl2(s) + Cu(hfac)(vtms)(g) → 2/3 Al2O3(s) + 3 Al4C3(s) + 2 AlF3(s) + 52/3 CuAl(s) + SiC(s) + 13/2 H2(g)", "electronic energy, and free energy at 200, 300 and 400 °C with each gas at 1 bar, in eV": {"rev-vdW-DF2": [-26.06, -28.66, -28.89, -29.12], "r²SCAN+rVV10": [-29.19, -31.79, -32.02, -32.25], "optB88-vdW": [-29.01, -31.61, -31.84, -32.07], "RPBE": [-19.35, -21.95, -22.18, -22.41]}, "agreement": "The functionals agree on the sign at 300 °C, where they differ by up to 9.84 eV, or 34% of its mean size."}, "AlCl3": {"reaction": "AlCl3(g) → 1/2 [AlCl3]2(g)", "electronic energy, and free energy at 200, 300 and 400 °C with each gas at 1 bar, in eV": {"rev-vdW-DF2": [-0.63, -0.22, -0.14, -0.06], "r²SCAN+rVV10": [-0.72, -0.3, -0.23, -0.15], "optB88-vdW": [-0.65, -0.24, -0.16, -0.08], "RPBE": [-0.46, -0.05, 0.03, 0.11]}, "agreement": "The functionals disagree on the sign at 300 °C, where they differ by up to 0.26 eV, or 186% of its mean size."}, "H2": "none"}, "decomposition_in_the_gas": {"method": "Single points in Gaussian bases in our DFT code, on PBE0-D3(BJ) structures, for the single steps that a search with the learned potential OrbMol-v2 found likeliest. Saddles have transition-state theory's rates, and bonds that break without one a ceiling, from rejoining at every collision. The rates are for 10 Pa of the vapour in 100 Pa of N2, and are forward ones alone, so less is lost where the products rejoin. Surfaces, chains and routes of several steps aren't counted, and can be far faster. Against 5 measured rates of silanes' and aluminium alkyls' eliminations at high pressure, the rates were off by a mean factor of 18.1 in ωB97M-V, 19.8 in PBE0-D3(BJ) and 86.0 in r²SCAN-D4. As free-energy barriers, in ωB97M-V, 8 differences between them of over 0.2 eV (0.68 on average) were 29% off, and 100% had the right sign. So ωB97M-V missed our pass mark (tenfold, with differences under 50% off and 85% right in sign). No transition metal's rate was checked, nor the slowing at low pressure. These rates aren't in the simulation.", "Cu(hfac)(vtms)": {"fastest_at_400_°C": "Cu(hfac)(vtms) → Cu(hfac) + vtms", "log10 of a ceiling on the calculated channels' forward rate per second at 200, 300 and 400 °C": {"ωB97M-V": [1.1, 4.4, 6.4], "PBE0-D3(BJ)": [-0.4, 3.1, 5.6], "r²SCAN-D4": [-4.1, 0.1, 3.0], "ωB97M(2)": [-2.0, 1.8, 4.5], "CCSD(T)": [-1.2, 2.4, 5.0]}}, "AlCl3": {"fastest_at_400_°C": "AlCl3 → AlCl2 + Cl", "log10 of a ceiling on the calculated channels' forward rate per second at 200, 300 and 400 °C": {"ωB97M-V": [-40.4, -30.4, -24.0], "PBE0-D3(BJ)": [-38.6, -28.8, -22.6], "r²SCAN-D4": [-38.8, -29.1, -22.9], "ωB97M(2)": [-39.3, -29.6, -23.4], "CCSD(T)": [-39.3, -29.6, -23.4]}, "notes_on_the_results": {"doubts": ["The splitting of Al2Cl6 isn't counted as decomposition. In ωB97M-V, 0.134% of the formula units in 10 Pa are single AlCl3 at 100 °C, and 99.8% at 400 °C. The total lacks their reactions with each other, and the oligomers' own channels."]}}, "H2": {"fastest_at_400_°C": "H2 → 2 H", "log10 of a ceiling on the calculated channels' forward rate per second at 200, 300 and 400 °C": {"ωB97M-V": [-39.8, -31.6, -25.8], "PBE0-D3(BJ)": [-38.0, -30.1, -24.5], "r²SCAN-D4": [-39.4, -31.3, -25.6], "ωB97M(2)": [-39.8, -31.6, -25.8], "CCSD(T)": [-40.2, -31.9, -26.1]}}}}, "simulated_growth": {"about": "Simulated every 25 °C. Growth is the metal's atoms a nm² in the last cycle, and counts from 0.15. It's unlimited, as in chemical vapour deposition, if it's over 30 or if a dose of the precursor by itself still deposits over a quarter as much after 200 to 1,900 s of it, on the shared steps, which lack any traps or routes that this cycle's add. That deposit may then still be changing, by tenfold or more. What one reactant deposits otherwise is named at about that share, and etching is a net loss of the metal. Such rates assume an endless supply of gas. Self-limited growth needn't be saturated, since the cycle may clear the residues that stop a reactant by itself. A window is where growth is self-limited, the metal's share of the deposit is within 9 at.% of the film's, the precursor doesn't go on depositing with its residues, and no foreign solid is named. One is named only if it's favoured at the end of every dose (in unlimited growth, of the precursor's), among the elements and the incomplete set of compounds, nearly all binary, that were calculated. The face also has to hold over one atom a nm² of each of its foreign elements, even if only in whole ligands, so a solid may be favoured within a window too. Of several, the one that gains most for each of its atoms is named, though another may be more stable. All four functionals put every checked deposition from a halide, a carbonyl or RuO4 too far uphill, by about half of its enthalpy's mean size, so a lack of growth, or etching, may be false even where they agree.", "doubt": "The precursor's carbon has no sink in the model's main runs, so any that stays shuts the face, and limits the growth by assumption. A lack of deposition by the precursor alone, or a window's upper end, is therefore no sign that it's stable. In the other limit, if its carbon can also become graphite with no barrier, which may be too easy, the precursor alone still stops up to 650 °C in rev-vdW-DF2. Other residues, or fragments that don't reach bare C, can still shut the face, so that is no sign of stability either. Near or below the simulated amounts of Cu* and F*, DFT's layers rebuild the face or react, so their saturation is unsure, and a real face may go on reacting.", "rev-vdW-DF2": {"outcomes": {"50 °C": "no growth of CuAl2, with solid Al2O3 favoured", "75 to 125 °C": "no growth of CuAl2, with solid C favoured", "150 °C": "self-limited growth, off the film's composition, with solid C favoured", "175 to 325 °C": "no growth of CuAl2, with solid Al2O3 favoured", "350 to 525 °C": "no growth of CuAl2", "550 to 600 °C": "etching", "625 to 650 °C": "etching; a dose converts or removes nearly all of the main solid within reach, so the amounts may depend on that assumed depth"}, "°C": [100, 150, 200, 250, 300, 350, 400], "Cu in a cycle": [0, 0.53, 0, -0.0052, -0.015, 0, 0.0055], "Al in a cycle": [0, 0.42, 0, -0.012, -0.033, 0, 0], "Cu from the precursor alone, with no sink for its carbon": [0, 0, 0, 0, 0, 0, 0], "Cu from the precursor alone, if its residues can form solids, and its carbon graphite, with no barrier": [0, 0, 0, 0, 0, 0, 0], "still_changing_in_the_last_cycle": "150, 300 to 350 and 475 to 500 °C", "earlier_cycles_that_did_grow_where_the_last_doesn't,_if_ten_or_more": {"175 °C": 12}, "C left in broken ligands by its first dose": [7.3, 7.3, 5.8, 5.8, 6.0, 6.4, 5.9], "at_125_°C_where_the_cycles_give_no_growth": {"left_on_each_nm2": {"F*": 7.9, "Cl*": 3.0, "O*": 2.9, "Al*": 1.5}}}, "r²SCAN+rVV10": {"outcomes": {"50 °C": "no growth of CuAl2, with solid Al2O3 favoured", "75 to 100 °C": "no growth of CuAl2, with solid C favoured", "125 to 150 °C": "no growth of CuAl2, with solid Al2O3 favoured", "175 °C": "no growth of CuAl2, with solid C favoured", "200 to 550 °C": "no growth of CuAl2, with solid Al2O3 favoured", "575 to 650 °C": "no growth of CuAl2"}, "°C": [100, 150, 200, 250, 300, 350, 400], "Cu in a cycle": [0, 0, 0, 0, 0, 0, 0], "Al in a cycle": [0, 0, 0, 0, 0, 0, 0], "Cu from the precursor alone, with no sink for its carbon": [0, 0, 0, 0, 0, 0, 0], "Cu from the precursor alone, if its residues can form solids, and its carbon graphite, with no barrier": [0, 0, 0, 0, 0, 0, 0], "still_changing_in_the_last_cycle": "175, 350 and 525 to 550 °C", "earlier_cycles_that_did_grow_where_the_last_doesn't,_if_ten_or_more": {"325 °C": 10}, "C left in broken ligands by its first dose": [7.5, 5.8, 5.8, 5.9, 6.2, 6.1, 6.0], "at_400_°C_where_the_cycles_give_no_growth": {"left_on_each_nm2": {"F*": 9.7, "Cl*": 3.9, "O*": 3.7, "Cu*": 1.1}, "most_limiting_step": "The face is still slowly filling with O, of which the doses remove less than they bring."}}, "optB88-vdW": {"outcomes": {"50 °C": "no growth of CuAl2, with solid Al2O3 favoured", "75 to 150 °C": "no growth of CuAl2, with solid C favoured", "175 to 300 °C": "no growth of CuAl2, with solid Al2O3 favoured", "325 to 525 °C": "no growth of CuAl2", "550 to 575 °C": "etching", "600 to 650 °C": "etching; a dose converts or removes nearly all of the main solid within reach, so the amounts may depend on that assumed depth"}, "°C": [100, 150, 200, 250, 300, 350, 400], "Cu in a cycle": [0, 0, 0, -0.012, 0, 0, 0], "Al in a cycle": [0, 0, 0, -0.041, -0.098, 0, 0], "Cu from the precursor alone, with no sink for its carbon": [0, 0, 0, 0, 0, 0, 0], "Cu from the precursor alone, if its residues can form solids, and its carbon graphite, with no barrier": [0, 0, 0, 0, 0, 0, 0], "still_changing_in_the_last_cycle": "150, 250 to 300 and 525 °C", "earlier_cycles_that_did_grow_where_the_last_doesn't,_if_ten_or_more": {"150 °C": 18, "175 °C": 19, "200 °C": 14}, "C left in broken ligands by its first dose": [7.3, 5.8, 5.8, 5.9, 6.3, 6.1, 5.9], "at_400_°C_where_the_cycles_give_no_growth": {"left_on_each_nm2": {"F*": 9.7, "Cu*": 9.1, "Cl*": 7.6, "O*": 3.6}, "most_limiting_step": "The face is still slowly filling with O, of which the doses remove less than they bring."}}, "RPBE": {"outcomes": {"50 to 300 °C": "no growth of CuAl2, with solid C favoured", "325 to 400 °C": "no growth of CuAl2", "425 to 450 °C": "etching", "475 to 650 °C": "etching; a dose converts or removes nearly all of the main solid within reach, so the amounts may depend on that assumed depth"}, "°C": [100, 150, 200, 250, 300, 350, 400], "Cu in a cycle": [0, 0, -0.024, 0, 0, 0, -0.022], "Al in a cycle": [0, -0.02, -0.051, -0.034, -0.074, 0, -0.043], "Cu from the precursor alone, with no sink for its carbon": [0, 0, 0, 0, 0, 0, 0], "Cu from the precursor alone, if its residues can form solids, and its carbon graphite, with no barrier": [0, 0, 0, 0, 0, 0, 0], "still_changing_in_the_last_cycle": "150 and 200 to 250 °C", "where_the_film_loses_almost_only_Al,_which_can't_last": "125, 175 and 275 to 300 °C", "C left in broken ligands by its first dose": [7.0, 5.7, 5.7, 5.5, 5.5, 5.5, 5.4], "at_400_°C_where_the_cycles_give_no_growth": {"left_on_each_nm2": {"Cu*": 11, "O*": 5.3, "F*": 3.9, "Cl*": 3.9}}}, "rev-vdW-DF2, if every adsorbate crowds every other": {"50 °C": "no growth of CuAl2, with solid Al2O3 favoured", "75 to 300 °C": "no growth of CuAl2, with solid C favoured", "325 to 350 °C": "no growth of CuAl2, with solid Al2O3 favoured", "375 to 550 °C": "no growth of CuAl2", "575 to 625 °C": "etching", "650 °C": "etching; a dose converts or removes nearly all of the main solid within reach, so the amounts may depend on that assumed depth"}, "rev-vdW-DF2, if a metal atom can join or leave the film with one halogen, as at a kink": {"50 °C": "no growth of CuAl2, with solid Al2O3 favoured", "75 to 125 °C": "no growth of CuAl2, with solid C favoured", "150 °C": "self-limited growth, off the film's composition, with solid C favoured", "175 to 325 °C": "no growth of CuAl2, with solid Al2O3 favoured", "350 to 525 °C": "no growth of CuAl2", "550 to 600 °C": "etching", "625 to 650 °C": "etching; a dose converts or removes nearly all of the main solid within reach, so the amounts may depend on that assumed depth"}}, "one_simulated_cycle": {"about": "Cycle 100 of rev-vdW-DF2's simulation at 150 °C, on each nm². Only the largest amounts are given.", "doses": [{"dose": "Cu(hfac)(vtms)", "gases_given_off_less_taken_up": {"Cu(hfac)(vtms)(g)": -0.53, "vtms(g)": 0.53, "AlCl3(g)": 0.44}, "left_after_its_purge": {"F*": 7.9, "Cl*": 3.7, "O*": 2.9, "CCCHCC*": 0.64, "Al(hfac)Cl*": 0.51, "Al*": 0.17}, "change_in_solids": {"CuAl(s)": 0.27, "CuAl2(s)": -0.091, "Cu9Al4(s)": 0.043, "Cu2Al3(s)": -0.02}}, {"dose": "AlCl3", "gases_given_off_less_taken_up": {"AlCl3(g)": 0.95, "[AlCl3]2(g)": -0.9, "Al(hfac)Cl2(g)": 0.53, "AlHCl2(g)": 0.021, "C2H2(g)": 0.016}, "left_after_its_purge": {"F*": 7.9, "Cl*": 4.6, "O*": 3.0, "CCCHCC*": 0.64, "AlCl3*": 0.51, "Al*": 0.41}, "change_in_solids": {"CuAl(s)": 0.26, "Cu9Al4(s)": -0.034, "CuAl2(s)": 0.031}}, {"dose": "H2", "gases_given_off_less_taken_up": {"AlCl3(g)": 0.12, "H2(g)": -0.064, "CH3CCH(g)": 0.0095}, "left_after_its_purge": {"F*": 7.9, "Cl*": 4.7, "O*": 3.0, "CCCHCC*": 0.62, "Al*": 0.45, "AlCl3*": 0.34}, "change_in_solids": {}}], "atoms_still_piling_up_in_each_cycle": {"H": 0.03, "F": 0.013}}, "simulated_window_up_to_400_°C": {"rev-vdW-DF2": "none", "r²SCAN+rVV10": "none", "optB88-vdW": "none", "RPBE": "none", "agreement": "No functional has one.", "rev-vdW-DF2, if every adsorbate crowds every other": "none", "rev-vdW-DF2, if a metal atom can join or leave the film with one halogen, as at a kink": "none", "self-limited growth, without the window's other conditions": {"rev-vdW-DF2": "150 °C", "r²SCAN+rVV10": "none", "optB88-vdW": "none", "RPBE": "none"}}}